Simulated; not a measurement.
{"kind": "a ferroelectric domain wall in a random alloy", "material": "Hf₀.₅₀₀Zr₀.₅₀₀O₂", "phase": "the polar orthorhombic phase (Pca2₁), with its long axis a, its polar and spacer layers of oxygen stacked along b, and its polar axis c. Its non-polar parent is taken as the cubic fluorite", "condition": "on its own relaxed lattice", "wall": "180° wall on (010), with the tetragonal pattern reversed and the polar layers in register, which is locally Pbca", "domains": "B is A under the operation (a,b,−c) about a cation's site of the cubic fluorite. The tetragonal pattern is the oxygen columns' alternating shift along a.", "route": "As the wall moves, each oxygen stays within its own tetrahedron of cations.", "method": "Plane-wave PAW DFT at 0 K, with no applied field and no zero-point energy, in the DFT code, whose builds are named with the runs below. The main method is r²SCAN+rVV10, on whose forces the structures were relaxed. The periodic cell has 168 sites and two walls, and is 35 Å long. It holds one random arrangement (number 1), with the guests spread evenly over the planes, and its lattice is the single domain's, relaxed in the host's shape. The wall's energy is the mean of four walls, from two cells in which the domains have changed places, so that the alloy's local preference for either domain cancels. One wall was then put at four places, 5.0 Å apart, which climbing elastic bands join. The learned potential PET-MAD proposed starts and steps. It relaxed 6 shaken copies of each single domain, 11 of each place of the wall and several starting paths for each band, and DFT tried the lowest. A copy of a single domain in which a row had reversed wasn't counted, though in a rich alloy one can be lower. The values in r²SCAN, PBEsol, LDA and HSE06 are single points on the main method's structures, stretched as each one's lattice of the pure host is, which tend to agree better than separate relaxations would. In a rich alloy the pure host's stretch leaves the other methods under stress. The DFT code's energies are on a shifted 2×2×1 k-mesh, at a cutoff of 540 eV (510 in HSE06). Its search for lower electronic states was on for each of those points, which were closed shells, without spin.", "numerical_checks": "One arrangement in a small cell is only a sample. Along one series of AlScN the wall's energy strayed from a smooth trend by up to about 20%. Barriers hold only for the cell that is named, since in AlN eight lone defects' effects on one changed by 100% of their mean size, on average, in a cell of twice the area.", "series": ["The 180° wall on (010), with the tetragonal pattern reversed and the polar layers in register, which is locally Pbca, moving so that each oxygen stays within its own tetrahedron of cations, in HfO₂ alloyed with Zr, in arrangement 1, changing the share of its Hf that is replaced", "The 180° wall on (010), with the tetragonal pattern reversed and the polar layers in register, which is locally Pbca, moving so that each oxygen stays within its own tetrahedron of cations, in HfO₂ with about 50% of its Hf replaced, in arrangement 1, changing the guests"], "lab_check": "No measured wall energy, barrier or binding energy was found for HfO₂ or ZrO₂, so these values are unchecked. Of the first twelve 180° walls calculated in Hf₀.₅Zr₀.₅O₂, the main method's lowest is the one that is locally Pbca, which is the one that has been imaged (PMC8814215). That is a weak test, since earlier calculations agree. A preprint's line scans find more La at two of HfO₂'s walls than in the domains (arXiv:2603.15041), and our mark, set beforehand, was that La paired with a vacancy binds by over 0.05 eV at more than half of the walls. It does so at four of the six that were calculated, one of them by only 0.07 eV, and the other two give no binding, since the vacancy hops. That too is weak, as it tests only a sign, and our rule for telling a hop was settled after those runs.", "wall_energy_mJ_per_m2": {"r²SCAN+rVV10": -31, "r²SCAN": -20, "PBEsol": -24, "LDA": -32, "HSE06": -11}, "mean_barrier_of_the_three_steps_in_both_directions_mJ_per_m2": {"r²SCAN+rVV10": 590, "r²SCAN": 566, "PBEsol": 529, "LDA": 553, "HSE06": 523}, "agreement": "The methods agree on the sign of the wall's energy, and span 66% of the largest value. The methods agree on the sign of the mean barrier to one step of the wall, and span 11% of the largest value.", "frame": "The wall lies in the xy plane, with the domain A above it and B below, and a step moves it upwards, so that B grows. From the non-polar parent, A's cations are shifted against its anions towards +x, and B's towards −x, and at a 90° wall both towards +z as well. A row is a line of atoms along x.", "steps": [{"band": 1, "cations_beside_the_oxygens_that_move": {"Zr": 4, "Hf": 4}, "barrier_upwards_and_downwards_eV": {"r²SCAN+rVV10": [1.96, 1.982], "r²SCAN": [1.899, 1.918], "PBEsol": [1.758, 1.775], "LDA": [1.802, 1.824], "HSE06": [1.754, 1.762]}}, {"band": 2, "cations_beside_the_oxygens_that_move": {"Zr": 4, "Hf": 4}, "barrier_upwards_and_downwards_eV": {"r²SCAN+rVV10": [1.915, 1.916], "r²SCAN": [1.845, 1.846], "PBEsol": [1.719, 1.72], "LDA": [1.764, 1.766], "HSE06": [1.717, 1.718]}}, {"band": 3, "cations_beside_the_oxygens_that_move": {"Hf": 4, "Zr": 4}, "barrier_upwards_and_downwards_eV": {"r²SCAN+rVV10": [1.991, 1.973], "r²SCAN": [1.926, 1.911], "PBEsol": [1.783, 1.769], "LDA": [1.833, 1.816], "HSE06": [1.768, 1.76]}}], "in_r²SCAN+rVV10": {"lattice_Å": {"a": 5.25, "b": 5.04, "c": 5.063}, "shift_between_the_domains_as_a_share_of_the_pure_host's": 0.996, "wall's_area_in_the_cell_Å2": 53.2, "pure_host's_wall_energy_mJ_per_m2": -39, "bonds_and_charges": {"about": "An ion's neighbours are the counter-ions within 1.27 times the mean of its three shortest bonds.", "in_a_single_domain": {"O": {"least_and_most_Bader_charge": [-1.37, -1.34]}, "Zr": {"ions_by_number_of_neighbours": {"7": 28}, "shortest_mean_longest_bond_Å": [2.028, 2.158, 2.258], "least_and_most_Bader_charge": [2.69, 2.69]}, "Hf": {"ions_by_number_of_neighbours": {"7": 28}, "shortest_mean_longest_bond_Å": [2.021, 2.145, 2.241], "least_and_most_Bader_charge": [2.73, 2.73]}}, "within_2.9_Å_of_the_walls": {"O": {"least_and_most_Bader_charge": [-1.37, -1.34]}, "Zr": {"ions_by_number_of_neighbours": {"7": 8}, "shortest_mean_longest_bond_Å": [2.031, 2.157, 2.231], "least_and_most_Bader_charge": [2.69, 2.69]}, "Hf": {"ions_by_number_of_neighbours": {"7": 8}, "shortest_mean_longest_bond_Å": [2.027, 2.143, 2.216], "least_and_most_Bader_charge": [2.73, 2.73]}}}}, "gap_on_the_k-mesh,_which_misses_Γ,_in_a_single_domain_and_with_the_walls_eV": {"r²SCAN+rVV10": [4.74, 4.65], "HSE06": [5.85, 5.75]}, "structure_in_r²SCAN+rVV10": {"about": "The atoms within 2.9 Å of the plane where the domains were joined, in Å.", "cell": [[5.063, 5.25, 0.0], [-5.063, 5.25, 0.0], [0.001, 0.002, 35.211]], "atoms": ["O 1.907 0.681 -2.122", "O -0.624 7.203 -2.125", "O 1.933 3.292 -2.885", "O 1.902 5.922 -2.116", "O -0.645 1.955 -2.123", "O -3.148 3.293 -2.882", "O -0.598 4.579 -2.886", "Zr 0.022 0.172 -1.161", "Hf 2.566 2.443 -1.155", "Hf 0.027 5.429 -1.156", "Hf -2.508 2.443 -1.156", "O 1.294 1.371 0.226", "O -1.250 6.493 0.214", "O 1.260 3.882 -0.236", "O 3.781 3.990 -0.229", "O 1.287 6.611 0.222", "O -1.256 1.250 0.222", "O -3.798 3.872 -0.218", "O -1.280 3.998 -0.233", "Zr -0.015 2.801 1.155", "Hf -2.550 5.067 1.152", "Zr -0.009 8.050 1.163", "Hf 2.516 5.071 1.150", "O 0.608 1.958 2.899", "O -1.906 5.928 2.877", "O 0.648 4.590 2.113", "O 3.158 3.305 2.114", "O 0.633 7.213 2.900", "O -1.909 0.676 2.885", "O -4.430 4.596 2.119", "O -1.909 3.307 2.126"]}, "run_times": ["r²SCAN+rVV10 relaxation of the unit cell, with starts or steps proposed by the learned potential PET-MAD, and its Berry phases (12 atoms): 73 s on 8 vCPUs (AMD EPYC).", "r²SCAN+rVV10 relaxations and elastic bands of a clean wall in the DFT code, with starts or steps proposed by the learned potential PET-MAD and a rough term for long-range fields (84 atoms): 2,185 s on 16 vCPUs (AMD EPYC).", "r²SCAN+rVV10 single points, with a search for lower electronic states, 2 runs (84 to 168 atoms): 265 to 1,367 s each on 16 vCPUs (AMD EPYC).", "r²SCAN+rVV10 relaxations of the alloy's two single domains, in the DFT code, with starts or steps proposed by the learned potential PET-MAD (168 atoms): 251 s on 16 vCPUs (AMD EPYC 9R45).", "r²SCAN+rVV10 relaxations of the alloy with the wall at one place, in the DFT code, with starts or steps proposed by the learned potential PET-MAD, 5 runs (168 atoms): 203 to 510 s each on 16 vCPUs (AMD EPYC, Intel Xeon, Intel Xeon Platinum 8375C).", "r²SCAN+rVV10 elastic bands of one step of the wall, in the DFT code, with starts or steps proposed by the learned potential PET-MAD, 3 runs (168 atoms): 2,166 to 4,806 s each on 16 vCPUs (AMD EPYC, Intel Xeon).", "r²SCAN relaxation of the unit cell, with starts or steps proposed by the learned potential PET-MAD, and its Berry phases (12 atoms): 61 s on 8 vCPUs (AMD EPYC).", "r²SCAN single points, with a search for lower electronic states (168 atoms): 1,443 s on 16 vCPUs (AMD EPYC).", "PBEsol relaxation of the unit cell, with starts or steps proposed by the learned potential PET-MAD, and its Berry phases (12 atoms): 63 s on 8 vCPUs (AMD EPYC).", "PBEsol single points, with a search for lower electronic states (168 atoms): 375 s on 16 vCPUs (Intel Xeon).", "LDA relaxation of the unit cell, with starts or steps proposed by the learned potential PET-MAD, and its Berry phases (12 atoms): 55 s on 8 vCPUs (AMD EPYC).", "LDA single points, with a search for lower electronic states (168 atoms): 350 s on 16 vCPUs (Intel Xeon).", "HSE06 relaxation of the unit cell, with starts or steps proposed by the learned potential PET-MAD (12 atoms): 63 s on 8 vCPUs (AMD EPYC).", "HSE06 single points, with a search for lower electronic states (168 atoms): 13,121 s on 16 vCPUs (Intel Xeon)."]}